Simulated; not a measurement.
{"series": "Permittivity and gap: rock-salt MgO with 8 M for Mg in 16 formula units, with its cations in a quasi-random order, stress-free", "what_changes": "M", "about": "These values are gathered from the members' own records, and the series may have further members that aren't given here. A pair of members is compared in the methods that have both. The methods disagree on it if two put it in opposite orders, each by more than any stated margin, and it's otherwise too close to tell if one is within that margin. Signs are counted likewise. A percentage is null where the mean size is within the margin. Agreement between methods doesn't show that they're right.", "quantities": [{"quantity": "1000 over the mean static permittivity", "methods_and_checks": ["DFT in VASP at 0 K, in small ordered cells, from structures that the learned potential PET-MAD proposed. Each functional has its own relaxations. Of the checks against measurements that bear on such cells, r²SCAN+rVV10 passed 2 and missed 1, as the members' records say. It missed the check of changes with doping and alloying. A doped cell is one arrangement in one shape of cell, either of which can decide the sign of a change. Measured films of about Mg₁₃Be₃O₁₆ have a permittivity of 18 (Lee and others), nearly twice MgO's, which this method misses: r²SCAN+rVV10 gives about 9.6, against MgO's 9.5."], "members": [{"member": "Be", "note": "As the cell repeats, its added Be atoms form an endless network of sites under 4 Å apart. By formal charges, its ions' shifts give a polarisation in µC/cm² of 40.5 in r²SCAN+rVV10, 40.6 in PBEsol and 41.1 in the LDA. Its own record lists a doubt.", "r²SCAN+rVV10": 111.7, "PBEsol": 106.8, "LDA": 110.1}, {"member": "Ca", "note": "As the cell repeats, its added Ca atoms form an endless network of sites under 4 Å apart. By formal charges, its ions' shifts give a polarisation in µC/cm² of 1 in r²SCAN+rVV10, 0.5 in PBEsol and 0.4 in the LDA. Its own record lists a doubt.", "r²SCAN+rVV10": 36.8, "PBEsol": 40.9, "LDA": 46.5}, {"member": "Cd", "note": "As the cell repeats, its added Cd atoms form an endless network of sites under 4 Å apart. Its own record lists a doubt.", "r²SCAN+rVV10": 41.6, "PBEsol": 41.5, "LDA": 45.5}, {"member": "Sr", "note": "As the cell repeats, its added Sr atoms form an endless network of sites under 4 Å apart. By formal charges, its ions' shifts give a polarisation in µC/cm² of 7.3 in r²SCAN+rVV10, 7.1 in PBEsol and 5.8 in the LDA.", "r²SCAN+rVV10": 73.8, "PBEsol": 67.7, "LDA": 70.6}, {"member": "Zn", "note": "As the cell repeats, its added Zn atoms form an endless network of sites under 4 Å apart.", "r²SCAN+rVV10": 68.2, "PBEsol": 61.4, "LDA": 66.3}], "agreement": {"margin": 0.8, "all methods": {"on_each_member's_sign": {"agree": 5, "disagree": 0}, "on_each_pair's_order": {"agree": 9, "disagree": 1}}, "PBEsol against r²SCAN+rVV10": {"on_each_member's_sign": {"agree": 5, "disagree": 0}, "on_each_pair's_order": {"agree": 9, "disagree": 0, "too_close_to_tell": 1}, "mean_difference": -2.76, "mean_absolute_difference_as_percent_of_the_mean_size": 6.6, "mean_absolute_difference_in_changes_between_members_as_percent_of_their_mean_size": 15.3}, "LDA against r²SCAN+rVV10": {"on_each_member's_sign": {"agree": 5, "disagree": 0}, "on_each_pair's_order": {"agree": 9, "disagree": 1}, "mean_difference": 1.38, "mean_absolute_difference_as_percent_of_the_mean_size": 6.1, "mean_absolute_difference_in_changes_between_members_as_percent_of_their_mean_size": 17.4}}}, {"quantity": "the permittivity between fields of ±1 MV/cm along the most polarisable axis", "methods_and_checks": ["DFT in VASP at 0 K, in small ordered cells, from structures that the learned potential PET-MAD proposed. Each functional has its own relaxations. For such cells it has no check against measurements. A doped cell is one arrangement in one shape of cell, either of which can decide the sign of a change."], "members": [{"member": "Be", "note": "As the cell repeats, its added Be atoms form an endless network of sites under 4 Å apart. Its own record lists a doubt.", "r²SCAN+rVV10": 9.4, "PBEsol": 9.75, "LDA": 9.47}, {"member": "Ca", "note": "As the cell repeats, its added Ca atoms form an endless network of sites under 4 Å apart. Its own record lists a doubt.", "r²SCAN+rVV10": 31.3, "PBEsol": 26.6, "LDA": 23.5}, {"member": "Cd", "note": "As the cell repeats, its added Cd atoms form an endless network of sites under 4 Å apart. Its own record lists a doubt.", "r²SCAN+rVV10": 27.2, "PBEsol": 26.2, "LDA": 23.8}, {"member": "Sr", "note": "As the cell repeats, its added Sr atoms form an endless network of sites under 4 Å apart.", "r²SCAN+rVV10": 14.8, "PBEsol": 15.9, "LDA": 14.7}, {"member": "Zn", "note": "As the cell repeats, its added Zn atoms form an endless network of sites under 4 Å apart.", "r²SCAN+rVV10": 14.7, "PBEsol": 16.3, "LDA": 15.1}], "agreement": {"margin": 0.7, "all methods": {"on_each_member's_sign": {"agree": 5, "disagree": 0}, "on_each_pair's_order": {"agree": 8, "disagree": 0, "too_close_to_tell": 2}}, "PBEsol against r²SCAN+rVV10": {"on_each_member's_sign": {"agree": 5, "disagree": 0}, "on_each_pair's_order": {"agree": 8, "disagree": 0, "too_close_to_tell": 2}, "mean_difference": -0.53, "mean_absolute_difference_as_percent_of_the_mean_size": 9.0, "mean_absolute_difference_in_changes_between_members_as_percent_of_their_mean_size": 26.1}, "LDA against r²SCAN+rVV10": {"on_each_member's_sign": {"agree": 5, "disagree": 0}, "on_each_pair's_order": {"agree": 8, "disagree": 0, "too_close_to_tell": 2}, "mean_difference": -2.17, "mean_absolute_difference_as_percent_of_the_mean_size": 12.1, "mean_absolute_difference_in_changes_between_members_as_percent_of_their_mean_size": 35.3}}}, {"quantity": "the gap, in eV", "methods_and_checks": ["DFT in VASP at 0 K, in small ordered cells, from structures that the learned potential PET-MAD proposed. Each functional has its own relaxations, but for the hybrids and any G₀W₀, which are on the r²SCAN+rVV10 structures. Of the checks against measurements that bear on such cells, HSE06 passed 1 and missed none, as the members' records say. A doped cell is one arrangement in one shape of cell, either of which can decide the sign of a change."], "members": [{"member": "Be", "note": "As the cell repeats, its added Be atoms form an endless network of sites under 4 Å apart. Its own record lists a doubt.", "r²SCAN+rVV10": 5.13, "PBEsol": 4.3, "LDA": 4.52, "HSE06": 6.22, "dielectric-dependent hybrid": 7.71}, {"member": "Ca", "note": "As the cell repeats, its added Ca atoms form an endless network of sites under 4 Å apart. Its own record lists a doubt.", "r²SCAN+rVV10": 4.87, "PBEsol": 4.02, "LDA": 4.3, "HSE06": 5.77, "dielectric-dependent hybrid": 6.74}, {"member": "Cd", "note": "As the cell repeats, its added Cd atoms form an endless network of sites under 4 Å apart. Its own record lists a doubt.", "r²SCAN+rVV10": 1.13, "PBEsol": 0.54, "LDA": 0.63, "HSE06": 2.04, "dielectric-dependent hybrid": 2.39}, {"member": "Sr", "note": "As the cell repeats, its added Sr atoms form an endless network of sites under 4 Å apart.", "r²SCAN+rVV10": 3.38, "PBEsol": 2.75, "LDA": 2.91, "HSE06": 4.36, "dielectric-dependent hybrid": 5.31}, {"member": "Zn", "note": "As the cell repeats, its added Zn atoms form an endless network of sites under 4 Å apart.", "r²SCAN+rVV10": 2.74, "PBEsol": 1.97, "LDA": 2.23, "HSE06": 3.94, "dielectric-dependent hybrid": 4.6}], "agreement": {"margin": 0.02, "all methods": {"on_each_member's_sign": {"agree": 5, "disagree": 0}, "on_each_pair's_order": {"agree": 10, "disagree": 0}}, "PBEsol against r²SCAN+rVV10": {"on_each_member's_sign": {"agree": 5, "disagree": 0}, "on_each_pair's_order": {"agree": 10, "disagree": 0}, "mean_difference": -0.734, "mean_absolute_difference_as_percent_of_the_mean_size": 21.3, "mean_absolute_difference_in_changes_between_members_as_percent_of_their_mean_size": 7.1}, "LDA against r²SCAN+rVV10": {"on_each_member's_sign": {"agree": 5, "disagree": 0}, "on_each_pair's_order": {"agree": 10, "disagree": 0}, "mean_difference": -0.532, "mean_absolute_difference_as_percent_of_the_mean_size": 15.4, "mean_absolute_difference_in_changes_between_members_as_percent_of_their_mean_size": 3.5}, "HSE06 against r²SCAN+rVV10": {"on_each_member's_sign": {"agree": 5, "disagree": 0}, "on_each_pair's_order": {"agree": 10, "disagree": 0}, "mean_difference": 1.02, "mean_absolute_difference_as_percent_of_the_mean_size": 29.4, "mean_absolute_difference_in_changes_between_members_as_percent_of_their_mean_size": 7.7}, "dielectric-dependent hybrid against r²SCAN+rVV10": {"on_each_member's_sign": {"agree": 5, "disagree": 0}, "on_each_pair's_order": {"agree": 10, "disagree": 0}, "mean_difference": 1.9, "mean_absolute_difference_as_percent_of_the_mean_size": 55.1, "mean_absolute_difference_in_changes_between_members_as_percent_of_their_mean_size": 26.8}}}]}